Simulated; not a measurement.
{"formula": "AgIn2AsS2", "space_group": "I-4m2", "property": "surface energy and band edges", "of": {"face": "(1 1 6)", "termination": "AgIn2AsS2, with AgIn2AsS2 at 2.09 Å beneath it as cut"}, "method": {"name": "r²SCAN+rVV10 on a slab, with HSE06 for the band edges that are marked so", "program": "dft", "known_error": "In our tests on ten faces, ionisation energies were on average 0.4 eV off in HSE06 and 0.8 in r²SCAN, and up to 1.1 and 1.7 too low (MgO), and seven faces' affinities 0.3 and 0.4 eV off on average, and up to 0.9 and 1.2; the surface energy is untested."}, "notes": ["Those differ slightly, which adds to the error of any difference between the runs, and can by itself fail a check.", "The cut breaks 2.7 Ag–S (2.54 Å), 2.7 In–As (2.60 Å) and 2.7 In–S (2.51 Å) bonds per nm², for the two new faces together.", "The slab is bare and stoichiometric. A learned potential (PET-OMat) chose its cut and starting positions, from which r²SCAN+rVV10 relaxed it, with its middle held. A reconstruction may have been missed.", "The remaining notes are on the crystal's structure and ground state.", "r²SCAN+rVV10 puts Cu's and Ag's filled d levels too high, so such a compound's gap is typically 0.6 to 1.1 eV too narrow, and can close."], "values": {"surface_energy_J_per_m2": 0.57, "ionisation_energy_eV": 5.41, "electron_affinity_eV": 5.17, "ionisation_energy_hse06_eV": 5.74, "electron_affinity_hse06_eV": 4.94, "gap_at_face_eV": 0.24, "tensile_surface_stress_averaged_over_directions_N_per_m": 0.4, "outer_atoms_move_out_from_slab_middle_A": {"In": -0.5, "S": {"least": 0.01, "greatest": 0.32}, "Ag": -0.58, "As": 0.34}}, "structure": {"cell": {"a": 4.153, "c": 17.762}, "sites": [["Ag", "2a", 0, 0, 0], ["In", "4e", 0, 0, 0.3378], ["As", "2c", 0, 0.5, 0.25], ["S", "4f", 0, 0.5, 0.5826]], "relaxed_in": "r²SCAN+rVV10", "starting_structure": "a calculated one, made by putting other elements into a structure from the Materials Project or the Crystallography Open Database and relaxing it with the learned potential PET-OMat", "slab": {"atoms": 48, "thickness_A": 16.7, "surface_cell": {"a": 5.87, "b": 12.51, "gamma": 90.0}}}, "ground_state": {"method": "r²SCAN+rVV10", "program": "dft", "energy_above_hull_meV_per_atom": 54, "magnetic_order": "none"}, "run_times": {"this_property": ["The learned potential PET-OMat, first guess at the structure, which DFT may not use (6 atoms): 10 s on 4 vCPUs (Intel Xeon).", "The learned potential PET-OMat, screening and relaxations of candidate slabs, 3 runs (at most 128 atoms): from 27 s (1 face) to 3.7 min (13 faces) on 16 vCPUs (AMD EPYC), summing to 4.7 min.", "r²SCAN+rVV10 relaxation in a fixed cell (24 atoms, 16 k-points, cell with vacuum, 5 steps): 84 s on 4 vCPUs (Intel Xeon Platinum 8175M).", "r²SCAN+rVV10 relaxation in a fixed cell, 6 runs (cell with vacuum): from 28 s (36 atoms, 16 k-points, 2 steps) to 2.6 min (48 atoms, 27 k-points, 6 steps) on 16 vCPUs (AMD EPYC), summing to 7.0 min.", "r²SCAN+rVV10 single point, 4 runs: from 23 s (24 atoms, 9 k-points, cell with vacuum) to 36 s (6 atoms, 255 k-points) on 4 vCPUs, summing to 1.9 min.", "r²SCAN+rVV10 single point, 8 runs: from 17 s (30 atoms, 6 k-points, cell with vacuum) to 2.6 min (48 atoms, 56 k-points, cell with vacuum) on 16 vCPUs (AMD EPYC), summing to 7.9 min.", "r²SCAN+rVV10 single point with band energies, 3 runs (cell with vacuum): from 51 s (36 atoms, 25 k-points, bands at 28 k-points) to 4.0 min (48 atoms, 56 k-points, bands at 21 k-points) on 16 vCPUs (AMD EPYC), summing to 6.4 min.", "r²SCAN+rVV10 single point with band energies (6 atoms, 147 k-points, bands at 1 k-point): 8 s on 4 vCPUs (AMD EPYC).", "HSE06 single point (6 atoms, 147 k-points): 17 s on 16 vCPUs (AMD EPYC).", "HSE06 single point, 4 runs: from 39 s (6 atoms, 147 k-points) to 22 min (30 atoms, 10 k-points, cell with vacuum) on 16 vCPUs, summing to 46 min.", "HSE06 single point with band energies (6 atoms, 147 k-points, bands at 3 k-points): 37 s on 16 vCPUs (AMD EPYC).", "Together these used 20 vCPU-hours.", "These runs were for 3 cuts of its faces together."]}}